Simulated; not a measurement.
{"formula": "Ti8WSb2", "space_group": "Immm", "property": "relaxed structure and formation energy", "method": {"name": "r²SCAN", "program": "dft", "known_error": "On alloys and other crystals with few anions or none in our tests, it missed measured formation enthalpies by 0.05 eV per atom and volumes by 1.5% on average. Its competing phases and elements may have used any of our builds. Put on one zero, their energies agreed within 0.13 meV per atom in nine of ten, but about one magnetic run in fifty ended in another state."}, "notes": ["A learned potential took the relaxation's first steps, and DFT finished it. No distortion of lower symmetry was looked for, except any that an order of spins or orbitals brings, so the crystal may be unstable against one.", "The values with spin–orbit coupling rest on a further run, with no atom moved and the spins started along c. All the others leave it out.", "The hull is built from a list of measured and predicted phases of these elements, in the same method. Most of those were relaxed by a learned potential and then loosely by DFT, which in a few left the potential's cell as it was.", "In our tests the cohesive energies of 22 transition metals missed by 0.4 eV per atom on average, and a compound carries its elements' errors in proportion.", "The states at the Fermi level are averaged over about 0.1 eV.", "A label such as Ti1 counts that element's sites, in the structure's order.", "The formation energy is relative to ω-Ti (lower in r²SCAN than its usual form), bcc W and rhombohedral Sb.", "Our list of phases has no other structure of this formula, so none was compared."], "caution": "Some of these results are doubtful; see the notes after them.", "values": {"formation_energy_eV_per_atom": -0.242, "energy_above_hull_meV_per_atom": 90, "cohesive_energy_eV_per_atom": 4.84, "band_gap_eV": 0.0, "states_at_fermi_level_per_eV_per_atom": 0.62, "unenhanced_sommerfeld_coefficient_mJ_per_K2_per_mol_of_atoms": 1.46, "density_g_per_cm3": 6.81, "volume_Å3_per_atom": 17.97, "magnetic_order": "antiferromagnetic", "kind_of_order_is_decided_in_this_method": true, "net_moment_μB_per_formula_unit": 0.0, "formation_energy_with_spin_orbit_eV_per_atom": -0.236, "band_gap_with_spin_orbit_eV": 0.0, "states_at_fermi_level_with_spin_orbit_per_eV_per_atom": 0.64, "dimensions_of_bonding": 3, "is_polar": false, "nearest_neighbours_Å": {"Ti–W": 2.51, "Ti–Ti": 2.77, "Ti–Sb": 2.83}, "neighbours": {"Ti1": "8 Ti at 2.77 to 3.16 Å, 2 W at 2.81 Å and 2 Sb at 2.93 Å", "Ti2": "8 Ti (2 at 2.77, 4 at 2.88 and 2 at 2.96 Å), 4 Sb (2 at 3.06 and 2 at 3.16 Å) and 2 W at 3.26 Å", "Ti3": "1 W at 2.51 Å, 3 Sb (2 at 2.83 and 1 at 2.88 Å) and 7 Ti at 2.88 to 3.29 Å", "W": "12 Ti (4 at 2.51, 4 at 2.81 and 4 at 3.26 Å) [distorted cuboctahedron]", "Sb": "12 Ti at 2.83 to 3.16 Å [anticuboctahedron]"}, "lowest_mixture_of_other_formulas": [{"formula": "Ti3Sb", "space_group": "Pm-3n", "share_of_atoms": 0.727, "formation_energy_eV_per_atom": -0.444, "structure_is_from": "the Materials Project"}, {"formula": "Ti", "share_of_atoms": 0.159}, {"formula": "TiW4", "space_group": "R-3m", "share_of_atoms": 0.114, "formation_energy_eV_per_atom": -0.085, "structure_is_from": "our own calculations"}], "energy_above_that_mixture_meV_per_atom": 90}, "structure": {"cell": {"a": 4.661, "b": 6.306, "c": 13.449}, "sites": [["Ti", "4g", 0, 0.2504, 0], ["Ti", "4i", 0, 0, 0.1692], ["Ti", "8l", 0, 0.2394, 0.359], ["W", "2b", 0, 0.5, 0.5], ["Sb", "4j", 0.5, 0, 0.3167]], "relaxed_in": "r²SCAN", "before_relaxation": {"source": "a calculated one from the Alexandria database", "space_group": "Immm", "cell": {"a": 4.661, "b": 6.311, "c": 13.524}, "sites": [["Ti", "4g", 0, 0.2497, 0], ["Ti", "4i", 0, 0, 0.169], ["Ti", "8l", 0, 0.2395, 0.3582], ["W", "2b", 0, 0.5, 0.5], ["Sb", "4j", 0.5, 0, 0.3162]]}}, "notes_on_the_results": {"notes": ["Only some starts reach its moments, and DFT often gives such a metal moments that the real one lacks, so this one's may not be real."]}, "run_times": {"relaxation_and_ground_state": ["The learned potential PET-MAD, first guess at the structure, which DFT may not use (11 atoms): 11 s on 4 vCPUs (AMD EPYC).", "r²SCAN single point, 11 runs (11 atoms): from 15 s (48 k-points, spin-polarised) to 50 s (160 k-points, spin-polarised, light settings) on 4 vCPUs, summing to 5.5 min.", "r²SCAN single point, 9 runs (spin-polarised): from 21 s (22 atoms, 96 k-points, light settings) to 67 s (22 atoms, 120 k-points, light settings) on 16 vCPUs, summing to 6.1 min.", "r²SCAN relaxation, 3 runs (11 atoms, 192 k-points): from 10 s (7 steps) to 34 s (spin-polarised, 5 steps) on 16 vCPUs (AMD EPYC), summing to 56 s.", "r²SCAN single point with band energies (11 atoms, 480 k-points, bands at 220 k-points, spin-polarised): 60 s on 16 vCPUs (AMD EPYC).", "r²SCAN single point with density of states (11 atoms, 135 k-points, 1,080-point k-mesh for the density of states, spin-polarised): 28 s on 16 vCPUs (AMD EPYC).", "r²SCAN+SOC single point with density of states (11 atoms, 135 k-points, 1,080-point k-mesh for the density of states): 92 s on 16 vCPUs (AMD EPYC).", "Together these used 3.1 vCPU-hours."]}}